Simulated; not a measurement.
{"formula": "VMnCo4Si2", "space_group": "R-3m", "property": "magnetic moments under pressure", "method": {"name": "r²SCAN, from cells of slightly less and more volume with the shape and atoms relaxed, at 0 K", "program": "dft", "known_error": "In our tests of r²SCAN on three strongly magnetic metals, the net moment's fall with pressure was within 12% of the measured one in two of them, but three times too small in YFe₂, and in 29 crystals whose d ln m/d ln V was 1 or more, another meta-GGA found no magnetic order in half, and typically differed by a factor of two in the rest."}, "notes": ["The remaining notes are on the crystal's structure and ground state.", "r²SCAN puts the magnetic metals Cr, Fe and Co too low in energy beside many of their compounds, so one that has been made can seem unstable, most of all where that element is among its competing phases.", "r²SCAN can give a metal moments that are too large, or that the real one lacks, and can choose the wrong order."], "structure": {"cell": {"a": 3.973, "c": 19.433}, "sites": [["V", "3a", 0, 0, 0], ["Mn", "3b", 0, 0, 0.5], ["Co", "6c", 0, 0, 0.1239], ["Co", "6c", 0, 0, 0.3742], ["Si", "6c", 0, 0, 0.2491]], "relaxed_in": "r²SCAN", "starting_structure": "a calculated one from the Materials Project"}, "values": {"log_moment_slope_with_log_volume": 0.24, "hydrostatic_bulk_modulus_GPa": 231}, "ground_state": {"method": "r²SCAN", "program": "dft", "energy_above_hull_meV_per_atom": 8, "magnetic_order": "ferromagnetic"}, "notes_on_the_results": {"notes": ["With 2% less and more volume (steps of 0.02 in ln V), and the shape and atoms relaxed, in the same magnetic order, the pressure changes by +4.84 and −4.41 GPa, which is a bulk modulus of 231 GPa. Each 1% of volume changes a by 0.34% and c by 0.33%.", "The integral of the spin density's size, which is 1.12 μB per atom, changes by −0.46% when squeezed and by +0.48% when stretched, so d ln m/d ln V is 0.24. The net moment doesn't change.", "The remaining notes are on the crystal's structure and ground state.", "The crystal lies 8 meV per atom above another structure of this formula, one from our own calculations in space group P4/mmm."]}, "run_times": {"this_property": ["r²SCAN relaxation in a fixed cell, 5 runs (8 atoms, 1,323 k-points, spin-polarised): from 13 s to 23 s (both of those: 3 steps) on 16 vCPUs (AMD EPYC), summing to 94 s."]}}